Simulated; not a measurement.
{"formula": "BaAl11", "space_group": "I4_1/amd", "property": "orbital make-up of the electronic states", "method": {"name": "r²SCAN, with Löwdin's projections of the states", "program": "our DFT code", "known_error": "In our tests on 61 crystals, our DFT code and VASP agreed within 0.05 eV on a centre and 1 point on a share nine times in ten, but another choice of orbitals often changes a share by 10 to 60% of itself, and typically moves a centre by 0.1 eV, or by 0.3 for an early metal's d and 0.7 for a metal's p."}, "notes": ["Our DFT code projects the states on free atoms' orbitals, made orthogonal by Löwdin's method, and our own script averages over energy, so counts and shares are approximate.", "A shell's centre is the mean energy of the middle 80% of its filled states, over all its element's atoms, and its marks are the means around their 10% and 90% points. Its count includes its share of the bonds, so a formally empty shell has one too.", "Energies are from the Fermi level, and states are counted down to −17 eV. A shell may have gaps between its marks, so its centre is a mean and needn't be a level. Weight in a distant band can pull a mark far out, and the centre too.", "Densities of states are of both spins, and are converged to about 5%, except beside narrow peaks and in dips. Those at the Fermi level are averaged over about 0.1 eV, so beside a steep edge they take in its tail.", "The rest of the states lies in shells that aren't named, such as most elements' outer s, or in no orbital, as between the atoms. Most metals' empty p shells aren't projected on, so their neighbours' counts and shares take in part of that weight.", "The empty d shell of Ba is projected on for the shares, and not for the counts.", "The d shell of Ba is wide enough to take in part of the neighbours' states, so its weight at the Fermi level can be too high.", "These states are calculated without spin–orbit coupling, which would split Ba 5p."], "values": {"filled_shells": {"Ba 5p": {"electrons_per_atom": 5.9, "centre_eV": -13.64, "lower_mark_eV": -13.7, "upper_mark_eV": -11.9}, "Al 3p": {"electrons_per_atom": 2.1, "centre_eV": -4.03, "lower_mark_eV": -8.6, "upper_mark_eV": -0.7}}, "states_at_the_fermi_level_per_eV_per_atom": 0.44, "mean_states_per_eV_per_atom_in_ranges_from_the_fermi_level": {"−1.5 to 0 eV": 0.39, "−0.3 to 0 eV": 0.42, "0 to 0.3 eV": 0.42, "0 to 1.5 eV": 0.42}, "shares_at_the_fermi_level_percent": {"Al 3p": 60, "Ba 5d": 9, "the rest": 31}, "states_at_the_fermi_level_per_eV_per_atom_of_its_element": {"Ba 5d": 0.45, "Al 3p": 0.29}}, "structure": {"origin_choice": 2, "cell": {"a": 11.186, "c": 7.249}, "sites": [["Ba", "4a", 0, 0.75, 0.125], ["Al", "4b", 0, 0.25, 0.375], ["Al", "8d", 0, 0, 0.5], ["Al", "32i", 0.1248, 0.0436, 0.1838]], "relaxed_in": "r²SCAN", "starting_structure": "a calculated one from the Alexandria database"}, "ground_state": {"method": "r²SCAN", "program": "our DFT code", "energy_above_hull_meV_per_atom": 47, "magnetic_order": "none"}, "notes_on_the_results": {"notes": ["Within 1.5 eV of the Fermi level the density of states, per eV and atom and averaged over about 0.1 eV, is highest (0.47) at the upper end of that range. Within 1.5 eV of the Fermi level it is lowest (0.32) at the lower end of that range."]}, "run_times": {"this_property": ["Our DFT code, r²SCAN single point with density of states, 2 runs (24 atoms, 6×6×6 k-mesh, 11×11×11 k-mesh for the density of states): 29 to 32 s each on 16 vCPUs (AMD EPYC).", "Of these, the runs added for the analysis of the shells (methods run: r²SCAN) used 8.5 vCPU-minutes.", "Of these, the runs added for the analysis of the Fermi level (methods run: r²SCAN) used 7.7 vCPU-minutes.", "A calculation may also rest on runs that weren't added for it."]}}